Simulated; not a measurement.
{"formula": "HfZr2Bi3", "space_group": "Cmcm", "property": "electric field gradients and quadrupole couplings", "method": {"name": "r²SCAN+rVV10", "program": "dft", "known_error": "In our tests on 74 crystals, 83 quadrupole couplings of various elements lay typically 10% from the measured ones, and within 25% four times in five, though small ones can be far off."}, "notes": ["The gradients are for atoms at rest. Vzz is the tensor's principal value of largest size. A coupling is the size of eQVzz/h, for the isotope's tabulated quadrupole moment Q (Stone, IAEA, INDC(NDS)-0833, 2021, and for Bi arXiv:2503.19488). A site's number counts its element's sites in the structure's order. The gradients are calculated with harder PAW data than usual, which can change the gradients at elements other than Bi by about a tenth.", "Spin–orbit coupling is left out, which can move the gradients at and beside Hf and Bi. In our tests it moved some heavy elements' by next to nothing, and Bi's in Bi₂Se₃ by over half."], "caution": "Some of these results are doubtful; see the notes after them.", "structure": {"cell": {"a": 3.835, "b": 10.784, "c": 14.367}, "sites": [["Hf", "4c", 0, 0.1067, 0.25], ["Zr", "8f", 0, 0.4282, 0.1095], ["Bi", "4c", 0, 0.8209, 0.25], ["Bi", "8f", 0, 0.1416, 0.0507]], "relaxed_in": "r²SCAN+rVV10", "starting_structure": "a calculated one, made by putting other elements into a structure from the Materials Project or the Crystallography Open Database and relaxing it with the learned potential PET-OMat"}, "values": {"sites": {"Hf": {"Vzz_1e21_V_per_m2": 6.69, "asymmetry": 0.17, "isotope": "177Hf", "quadrupole_coupling_size_MHz": 545, "highest_NQR_line_MHz": 116}, "Zr": {"Vzz_1e21_V_per_m2": -2.8, "asymmetry": 0.39, "isotope": "91Zr", "quadrupole_coupling_size_MHz": 11.9, "highest_NQR_line_MHz": 3.48}, "Bi1": {"Vzz_1e21_V_per_m2": -4.72, "asymmetry": 0.09, "Vzz_axis": "along a", "isotope": "209Bi", "quadrupole_coupling_size_MHz": 48.1, "highest_NQR_line_MHz": 8.02}, "Bi2": {"Vzz_1e21_V_per_m2": -32.7, "asymmetry": 0.3, "Vzz_axis": "at 22° to its shortest bond (to Hf)", "isotope": "209Bi", "quadrupole_coupling_size_MHz": 333, "highest_NQR_line_MHz": 55.1}}}, "ground_state": {"method": "r²SCAN+rVV10", "program": "dft", "energy_above_hull_meV_per_atom": 0, "magnetic_order": "none"}, "notes_on_the_results": {"notes": ["By Löwdin's projections, Bi1's p orbital along the axis of Vzz holds 1.22 electrons, and the two across it 1.23 each on average; Bi2's p orbital along the axis of Vzz holds 1.26 electrons, and the two across it 1.13 each on average. These counts move charge from anions to cations, so they compare only between sites with like neighbours, and to about 0.03 electron. In our tests an imbalance of under 0.2 electron followed the gradient poorly.", "At Hf and Zr, a coarser mesh of k-points may change the gradient by up to a quarter, or by 0.04 × 10²¹ V/m² where it is small."]}, "run_times": {"this_property": ["r²SCAN+rVV10 single point with electric field gradients, 2 runs (12 atoms, 800 eV cutoff): 51 s (300 k-points) and 67 s (648 k-points) on 16 vCPUs (AMD EPYC).", "r²SCAN+rVV10 single point (12 atoms, 300 k-points): 30 s on 16 vCPUs (AMD EPYC).", "Together these used 39 vCPU-minutes."]}}